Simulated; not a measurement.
{"formula": "Fe2Rh", "space_group": "P-3m1", "property": "Bader charges", "method": {"name": "r²SCAN, with Bader's analysis of the density", "program": "our DFT code", "known_error": "In our tests on over 100 crystals, our DFT code's and VASP's mean charges of an element differed by 0.01 e in the median, and by about 0.3 e at most, in perchlorates, where our DFT code's match a calculation with all the electrons."}, "notes": ["Sites are numbered by element in the order of the structure's list, and are given only where an element's atoms differ by 0.05 e or more.", "A Bader charge is not an oxidation state: in a salt it's usually smaller, and in an alloy it also counts how the atoms share the space.", "Our own script averages the atoms' charges, and gives any maximum of the density on a bond between two like atoms of a non-metal or metalloid to those atoms.", "Electrons between the atoms, as in an electride, count as an atom's unless the density has a maximum there.", "The remaining notes are on the crystal's structure and ground state.", "r²SCAN puts the magnetic metals Cr, Fe and Co too low in energy beside many of their compounds, so one that has been made can seem unstable, most of all where that element is among its competing phases.", "r²SCAN can give a metal moments that are too large, or that the real one lacks, and can choose the wrong order."], "caution": "The crystal's structure or ground state is in some doubt; see the notes after the results.", "structure": {"cell": {"a": 4.173, "c": 5.125}, "sites": [["Fe", "1a", 0, 0, 0], ["Fe", "1b", 0, 0, 0.5], ["Fe", "2d", "1/3", "2/3", 0.1588], ["Rh", "2d", "1/3", "2/3", 0.6668]], "relaxed_in": "r²SCAN", "starting_structure": "a calculated one from the Alexandria database"}, "values": {"mean_charges_e": {"Fe": 0.39, "Rh": -0.78}, "charges_of_unlike_sites_e": {"Fe1": 0.13, "Fe2": 0.52, "Fe3": 0.45}, "mean_basin_volumes_Å3": {"Fe": 11.0, "Rh": 16.6}}, "ground_state": {"method": "r²SCAN", "program": "our DFT code", "energy_above_hull_meV_per_atom": 2, "magnetic_order": "ferromagnetic"}, "notes_on_the_results": {"notes": ["The remaining notes are on the crystal's structure and ground state.", "The ground state leaves out spin–orbit coupling, which is strong on Rh, and can change or remove the moments, and with them the order and any gap."]}, "run_times": {"this_property": ["Our DFT code, r²SCAN single point with Bader charges (6 atoms, 1,152 k-points, spin-polarised): 95 s on 4 vCPUs (Intel Xeon)."]}}